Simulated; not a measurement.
{"formula": "Ca2Ga2O5", "space_group": "Ima2", "property": "pair of antisites", "of": {"defect": "Ca and Ga on each other's sites", "charge": 0}, "method": {"name": "r²SCAN supercell, relaxed in a fixed cell", "program": "dft", "known_error": "It wasn't checked against measurement; in seven tests a larger cell changed it by up to 0.34 eV, and may change it by more where the two atoms aren't neighbours or leave their sites."}, "notes": ["Two nearby atoms of unlike elements, from among Ca and Ga, were exchanged in a supercell of 90 atoms that repeats every 11.2 Å, and all atoms were relaxed in the fixed cell.", "Only the neutral defect was calculated, though in a crystal with a gap a charged one may cost less.", "An element's sites are numbered in the order in which the structure lists them.", "The remaining notes are on the crystal's structure and ground state.", "The gap in r²SCAN is typically 20 to 30% too narrow, by our tests."], "structure": {"cell": {"a": 14.58, "b": 5.571, "c": 5.352}, "sites": [["Ca", "8c", 0.1071, 0.0276, 0], ["Ga", "4a", 0, 0, 0.4883], ["Ga", "4b", 0.25, 0.5707, 0.0353], ["O", "4b", 0.25, 0.6237, 0.3853], ["O", "8c", 0.0142, 0.7457, 0.24], ["O", "8c", 0.1411, 0.0701, 0.4578]], "relaxed_in": "r²SCAN", "starting_structure": "a calculated one from the Materials Project"}, "values": {"energy_to_exchange_two_nearby_atoms_eV": 2.67}, "ground_state": {"method": "r²SCAN", "program": "dft", "energy_above_hull_meV_per_atom": 9, "magnetic_order": "none"}, "notes_on_the_results": {"notes": ["The cheapest pair is Ca–Ga1 (3.33 Å), whose exchange takes 2.67 eV.", "The mean distance to the atoms that were nearest to each site goes from 2.45 to 2.32 Å with Ga on Ca's site (7 O, which end at 1.90 to 3.34 Å) and from 2.00 to 2.23 Å with Ca on Ga1's site (6 O, which end at 2.14 to 2.30 Å). The distances that shorten by 0.4 Å or more, to under 3.6 Å, are 1 Ga–O from 2.44 to 1.90 Å, 1 Ca–O from 2.95 to 2.45 Å, 2 Ga–O from 2.51 to 2.02 Å, 1 Ga–O from 3.74 to 3.21 Å, 2 O–O from 3.54 to 2.93 Å, 1 O–O from 3.88 to 3.14 Å and 2 more, which may include new bonds. One O atom moves by 0.8 Å.", "The crystal's gap in r²SCAN is 3.00 eV, and the swap leaves no level deep in it, and no free electrons or holes.", "A learned potential (PET-OMat) gave DFT its first guesses. It also pushed the atoms around this pair to look for other minima, and the lowest that it reached in that way led DFT to the form that counts. Also relaxed: Ca–Ga2 (3.29 Å), 0.01 eV higher; Ca–Ga1 (3.33 Å) from its first guess, 0.04 eV higher; Ca–Ga1 (3.06 Å) from a pushed guess, 0.08 eV higher; Ca–Ga1 (3.05 Å), 0.11 eV higher; Ca–Ga2 (3.68 Å), 0.18 eV higher; Ca–Ga1 (3.06 Å) from its first guess, 0.18 eV higher; Ca–Ga1 (3.16 Å) from its first guess, 0.23 eV higher; Ca–Ga1 (3.16 Å) from a pushed guess, 0.26 eV higher; Ca–Ga2 (3.58 Å) from a pushed guess, 0.40 eV higher; Ca–Ga2 (3.58 Å) from its first guess, 0.43 eV higher."]}, "run_times": {"this_property": ["The learned potential PET-OMat, relaxations of a supercell with an antisite pair (90 atoms, 7 defect positions): 1.9 min on 16 vCPUs (AMD EPYC).", "r²SCAN relaxation in a fixed cell, 12 runs (90 atoms, 8 k-points): from 36 s (5 steps) to 57 s (6 steps) on 16 vCPUs (AMD EPYC), summing to 8.6 min.", "r²SCAN single point, 27 runs (90 atoms): from 39 s to 2.2 min (both of those: 8 k-points, spin-polarised) on 16 vCPUs (AMD EPYC), summing to 24 min.", "r²SCAN single point, 2 runs (18 atoms): 18 s (40 k-points) and 22 s (80 k-points) on 4 vCPUs (AMD EPYC).", "Together these used 9.2 vCPU-hours.", "Its runs, timed or not, include those on the perfect crystal."]}}